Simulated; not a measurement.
{"formula": "Mn2NbV3O12", "space_group": "C2/m", "property": "magnetic ground state among collinear orders", "method": {"name": "r²SCAN+U (U = 1.7 eV on Mn and 1 eV on V)", "program": "dft", "known_error": "On oxides and halides with a U in our tests, it told rightly whether a magnet has a net moment or is an antiferromagnet in 158 of 184, missed measured ordered moments by 0.3 μB on average, and gave an order to 10 of 11 that really have none. Its competing phases and elements may have used any of our builds. Put on one zero, their energies agreed within 0.13 meV per atom in nine of ten, but about one magnetic run in fifty ended in another state."}, "notes": ["The moments are spins alone, and a site's is that within a sphere whose radius is about 0.4 of its atom's shortest bond.", "A label such as Mn1 counts that element's sites, in the structure's order.", "In our tests on oxides of divalent Mn or Ni, the gap in r²SCAN with a U was mostly too narrow, by up to 1.8 eV."], "caution": "Some of these results are doubtful; see the notes after them.", "values": {"magnetic_order": "ferromagnetic", "kind_of_order_is_decided_in_this_method": false, "net_moment_μB_per_formula_unit": 10.0, "magnetisation_T": 0.56, "site_moments_μB": {"Mn1": 4.12, "Mn2": 4.09, "Nb": 0.03, "V1": 0.12, "V2": 0.14}, "list_of_orders": [{"order": "spins opposed in none of the Mn1–Mn1 pairs at 3.45 Å, none of the Mn1–Mn2 pairs at 5.01 Å, all at 6.71 Å and all of the Mn1–Mn1 pairs at 6.75 Å", "energy_meV_per_magnetic_atom": -0.3}, {"order": "parallel spins", "energy_meV_per_magnetic_atom": 0}, {"order": "spins opposed in none of the Mn1–Mn1 pairs at 3.45 Å, half of the Mn1–Mn2 pairs at 5.01 Å, half at 6.71 Å and all of the Mn1–Mn1 pairs at 6.75 Å", "energy_meV_per_magnetic_atom": 1.0}, {"order": "spins opposed in all of the Mn1–Mn1 pairs at 3.45 Å, none of the Mn1–Mn2 pairs at 5.01 Å, half at 6.71 Å and all of the Mn1–Mn1 pairs at 6.75 Å", "energy_meV_per_magnetic_atom": 3.7}]}, "structure": {"cell": {"a": 18.335, "b": 7.157, "c": 6.753, "beta": 108.93}, "sites": [["Mn", "4g", 0, 0.2412, 0], ["Mn", "4i", 0.2524, 0, 0.5142], ["Nb", "4i", 0.1612, 0, 0.9607], ["V", "4i", 0.3472, 0, 0.0567], ["V", "8j", 0.0939, 0.2507, 0.5337], ["O", "4i", 0.0766, 0, 0.0466], ["O", "4i", 0.0983, 0, 0.6175], ["O", "4i", 0.242, 0, 0.203], ["O", "4i", 0.2669, 0, 0.8362], ["O", "4i", 0.4052, 0, 0.3812], ["O", "4i", 0.4221, 0, 0.9689], ["O", "8j", 0.0161, 0.2506, 0.3192], ["O", "8j", 0.1513, 0.2566, 0.8593], ["O", "8j", 0.1707, 0.2517, 0.4514]], "relaxed_in": "r²SCAN+U (U = 1.7 eV on Mn and 1 eV on V)", "starting_structure": "a calculated one from the Open Quantum Materials Database"}, "ground_state": {"method": "r²SCAN+U", "program": "dft", "energy_above_hull_meV_per_atom": 18}, "notes_on_the_results": {"notes": ["By their coarse meshes of k-points, the list's energies can be several meV off.", "The magnetic order is undecided, since the lowest states are too close to rank with confidence. One of them has opposed spins and no net moment, and the values are for another.", "No state is clearly lower than this one, of those found from 23 collinear starts. The list's distances and energies, per Mn, are from rougher runs with fewer k-points, on the structure relaxed from parallel spins. With the full k-points, and relaxed only where that promised a gain, the best other state lies 0.3 meV per Mn lower. That is so slight that parallel spins are shown by convention. The gap depends on the order: in r²SCAN+U and on the same k-points, another state, with opposed spins and no net moment, has a gap that is 0.30 eV wider. In the rougher runs, an opposed order at +2.4 meV per Mn has a gap in r²SCAN+U that is 0.43 eV wider than parallel spins'. The list leaves out further states, from +2.4 up."]}}